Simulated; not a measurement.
{"formula": "C9H8S3", "space_group": "P2_12_12_1", "property": "electric field gradients and quadrupole couplings", "method": {"name": "r²SCAN+rVV10", "program": "dft", "known_error": "In our tests on 74 crystals, 83 quadrupole couplings of various elements lay typically 10% from the measured ones, and within 25% four times in five, though small ones can be far off."}, "notes": ["The gradients are for atoms at rest. Vzz is the tensor's principal value of largest size. A coupling is the size of eQVzz/h, for the isotope's tabulated quadrupole moment Q (Stone, IAEA, INDC(NDS)-0833, 2021). A site's number counts its element's sites in the structure's order.", "Our tests had no ²H. Where water or a CH₃, NH₃ or NH₄ group turns, a measured coupling is an average, and can be far smaller.", "The remaining notes are on the crystal's structure and ground state.", "In a crystal of molecules, the gap in r²SCAN+rVV10 was typically 35 to 45% narrower than by G₀W₀ in our tests."], "caution": "Some of these results are doubtful; see the notes after them.", "values": {"sites": {"C1": {"Vzz_1e21_V_per_m2": 2.89, "asymmetry": 0.16}, "C2": {"Vzz_1e21_V_per_m2": 2.3, "asymmetry": 0.94}, "C3": {"Vzz_1e21_V_per_m2": 3.17, "asymmetry": 0.05}, "C4": {"Vzz_1e21_V_per_m2": 2.7, "asymmetry": 0.51}, "C5": {"Vzz_1e21_V_per_m2": 3.01, "asymmetry": 0.13}, "C6": {"Vzz_1e21_V_per_m2": 2.23, "asymmetry": 0.86}, "C7": {"Vzz_1e21_V_per_m2": 2.68, "asymmetry": 0.48}, "C8": {"Vzz_1e21_V_per_m2": 2.9, "asymmetry": 0.14}, "C9": {"Vzz_1e21_V_per_m2": 3.09, "asymmetry": 0.07}, "H1": {"Vzz_1e21_V_per_m2": 2.64, "asymmetry": 0.02, "isotope": "2H", "quadrupole_coupling_size_MHz": 0.182, "highest_NQR_line_MHz": 0.137}, "H2": {"Vzz_1e21_V_per_m2": 2.85, "asymmetry": 0.07, "isotope": "2H", "quadrupole_coupling_size_MHz": 0.197, "highest_NQR_line_MHz": 0.151}, "H3": {"Vzz_1e21_V_per_m2": 2.74, "asymmetry": 0.03, "isotope": "2H", "quadrupole_coupling_size_MHz": 0.189, "highest_NQR_line_MHz": 0.143}, "H4": {"Vzz_1e21_V_per_m2": 2.86, "asymmetry": 0.05, "isotope": "2H", "quadrupole_coupling_size_MHz": 0.197, "highest_NQR_line_MHz": 0.15}, "H5": {"Vzz_1e21_V_per_m2": 2.85, "asymmetry": 0.05, "isotope": "2H", "quadrupole_coupling_size_MHz": 0.197, "highest_NQR_line_MHz": 0.15}, "H6": {"Vzz_1e21_V_per_m2": 2.63, "asymmetry": 0.04, "isotope": "2H", "quadrupole_coupling_size_MHz": 0.182, "highest_NQR_line_MHz": 0.138}, "H7": {"Vzz_1e21_V_per_m2": 2.88, "asymmetry": 0.07, "isotope": "2H", "quadrupole_coupling_size_MHz": 0.199, "highest_NQR_line_MHz": 0.152}, "H8": {"Vzz_1e21_V_per_m2": 2.84, "asymmetry": 0.06, "isotope": "2H", "quadrupole_coupling_size_MHz": 0.196, "highest_NQR_line_MHz": 0.15}, "S1": {"Vzz_1e21_V_per_m2": -19.2, "asymmetry": 0.97, "Vzz_axis": "at 90° to its shortest bond (to C)", "isotope": "33S", "quadrupole_coupling_size_MHz": 32.2, "highest_NQR_line_MHz": 18.4}, "S2": {"Vzz_1e21_V_per_m2": -19.8, "asymmetry": 0.72, "Vzz_axis": "at 90° to its shortest bond (to C)", "isotope": "33S", "quadrupole_coupling_size_MHz": 33.1, "highest_NQR_line_MHz": 18.0}, "S3": {"Vzz_1e21_V_per_m2": -19.3, "asymmetry": 0.98, "isotope": "33S", "quadrupole_coupling_size_MHz": 32.4, "highest_NQR_line_MHz": 18.6}}}, "structure": {"cell": {"a": 5.519, "b": 10.077, "c": 16.128}, "sites": [["C", "4a", 0.0674, 0.112, 0.4314], ["C", "4a", 0.0761, 0.8138, 0.6337], ["C", "4a", 0.0798, 0.25, 0.4283], ["C", "4a", 0.0798, 0.3439, 0.1935], ["C", "4a", 0.1038, 0.8217, 0.1099], ["C", "4a", 0.1267, 0.5452, 0.1048], ["C", "4a", 0.1299, 0.3958, 0.106], ["C", "4a", 0.1907, 0.382, 0.6438], ["C", "4a", 0.2012, 0.2446, 0.6458], ["H", "4a", -0.0032, 0.3562, 0.0624], ["H", "4a", 0.0385, 0.4327, 0.6722], ["H", "4a", 0.1147, 0.8437, 0.2945], ["H", "4a", 0.0561, 0.1886, 0.6746], ["H", "4a", 0.0969, 0.9294, 0.1114], ["H", "4a", 0.1697, 0.405, 0.2403], ["H", "4a", 0.2093, 0.0562, 0.4621], ["H", "4a", 0.2318, 0.3007, 0.4566], ["S", "4a", 0.0758, 0.6714, 0.5734], ["S", "4a", 0.1295, 0.4313, 0.8773], ["S", "4a", 0.1891, 0.1753, 0.2042]], "relaxed_in": "r²SCAN+rVV10", "starting_structure": "a measured one from the Crystallography Open Database"}, "ground_state": {"method": "r²SCAN+rVV10", "program": "dft", "energy_above_hull_meV_per_atom": 149, "magnetic_order": "none"}, "notes_on_the_results": {"notes": ["By Löwdin's projections, S1's p orbital along the axis of Vzz holds 1.71 electrons, and the two across it 1.15 each on average; S2's p orbital along the axis of Vzz holds 1.84 electrons, and the two across it 1.26 each on average; S3's p orbital along the axis of Vzz holds 1.70 electrons, and the two across it 1.15 each on average. These counts move charge from anions to cations, so they compare only between sites with like neighbours, and to about 0.03 electron. In our tests such counts followed large changes of a gradient, but not always those of about 10%.", "Where the asymmetry is near 1, Vzz's sign and axis say little."]}, "run_times": {"this_property": ["r²SCAN+rVV10 single point with electric field gradients (80 atoms, 48 k-points): 42 s on 16 vCPUs (Intel Xeon).", "r²SCAN+rVV10 single point (80 atoms, 48 k-points): 83 s on 16 vCPUs (Intel Xeon).", "Together these used 33 vCPU-minutes."]}}